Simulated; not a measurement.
{"formula": "VMn4Al3", "space_group": "P4/mmm", "property": "optical response and colour of a metal", "method": {"name": "r²SCAN", "program": "dft", "known_error": "In our tests on 21 metals, its reflectance near 633 nm missed the measured one by 4 percentage points in the median, but by 19 to 28 in copper, TiN and AuAl₂, and in an earlier test by 38 in VN."}, "notes": ["The spectrum is that of independent particles, without local fields or spin–orbit coupling. The free electrons' damping isn't calculated, but taken as 0.1 eV. The transitions between bands are smeared by 0.1 eV, and their lifetimes, which would smooth peaks and dips, are left out.", "A reflectance is a flat surface's at normal incidence, and the colour is that of its mirror reflection in daylight. They and ε are means over polarisations. The film is free-standing and has that mean ε, and the sunlight is AM1.5G. The sphere is far smaller than the wavelength, and a value for a range is a mean over photon energy.", "These are the figures of the magnetic order that is given, and can change much with that order. The plasma energy and colour can be far off if the moments are false.", "The lowest plasmon is taken as the first energy at which ε₁ rises through zero with an ε₂ under 2, or under 5 if that zero is sharp. The strongest peak of energy loss can lie far higher. Over 8 eV ε₁ often grazes zero, so the plasmon can be many eV wide, and another zero could have counted. Its energy hasn't been tested against measurement.", "The remaining notes are on the crystal's structure and ground state.", "r²SCAN can give a metal moments that are too large, or that the real one lacks, and can choose the wrong order.", "r²SCAN's large moments on Mn made several metals' volumes over 5% too large in our tests."], "structure": {"cell": {"a": 3.082, "c": 11.82}, "sites": [["V", "1a", 0, 0, 0], ["Mn", "2h", 0.5, 0.5, 0.12], ["Mn", "2h", 0.5, 0.5, 0.3745], ["Al", "1b", 0, 0, 0.5], ["Al", "2g", 0, 0, 0.2474]], "relaxed_in": "r²SCAN", "starting_structure": "a calculated one from the Alexandria database"}, "values": {"unscreened_plasma_energy_of_free_electrons_eV": 4.37, "least_unscreened_plasma_energy_over_polarisations_eV": 2.91, "polarisation_of_plasmon_and_onset": "across c", "lowest_plasmon_eV": 16.94, "interband_onset_eV": null, "reflectance_percent": {"450 nm": 51, "550 nm": 49, "633 nm": 50, "650 nm": 51}, "permittivity_at_633_nm": {"ε1": 2.7, "ε2": 19}, "interband_ε2": {"0.5 eV": 45, "0.75 eV": 23, "1 eV": 19, "1.25 eV": 22, "1.5 eV": 21, "2 eV": 18, "3 eV": 15, "5 eV": 7.0}, "colour_CIELAB": {"L*": 75, "a*": 2, "b*": -1, "C*": 3}, "sunlight_absorbed_by_an_opaque_piece_percent": 45, "daylight_through_a_10_nm_film_percent": 25, "width_of_hyperbolic_range_eV": 0.0, "absorption_of_a_small_sphere_in_water_um2_per_um3": {"400 to 700 nm": 14, "700 to 1350 nm": 6.2}, "mean_interband_ε2_from_800_to_2500_nm": 24}, "ground_state": {"method": "r²SCAN", "program": "dft", "energy_above_hull_meV_per_atom": 50, "magnetic_order": "ferrimagnetic"}, "notes_on_the_results": {"notes": ["The free electrons' plasma energy is 4.37 eV (4.9 across c and 2.9 along c). The plasmon is given for light polarised across c, where the crystal conducts best. That polarisation's ε₁ first rises through zero at 1.11 eV, but with an ε₂ of 19 that is too damped to count as a plasmon. The lowest zero that is sharp, or has little loss, is the plasmon at 16.94 eV.", "Up to 8 eV, the mean ε₂ of the transitions between bands has a local peak of 9.1 at 7.0 eV. For light polarised across c, the ε₂ of the transitions between bands is already over 1 at 0.3 eV, the lowest energy that is looked at, so no onset is given. A clear window, in which it stays under 1 just above the plasmon, is looked for only where the plasmon lies under 5 eV.", "At 633 nm, depending on the polarisation, it reflects 52% across c and 48% along c, a contrast of 4 points.", "The absorption of a small sphere of it in water has no strong, clear peak between 0.5 and 5 eV, but rises to 66 μm² per μm³ by 5 eV. The sphere's plasmon needs ε₁ near −3.5 and a small ε₂.", "From 6.04 eV to 6.63 eV, ε₁ is negative for one polarisation and positive for another, and that is the widest of several such stretches. But to count as hyperbolic it has to be larger in size than ε₂ in both, and no such range is 0.05 eV wide. Within that stretch it comes nearest at 6.22 eV, where ε is −0.27 + 8.4i across c and 0.25 + 7.6i along c."]}, "run_times": {"this_property": ["r²SCAN single point with independent-particle optics (8 atoms, 768 k-points, 192-point k-mesh for the optics, 109 bands, k·p interpolation between the k-points, spin-polarised): 93 s on 4 vCPUs (AMD EPYC)."]}}